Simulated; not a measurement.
{"formula": "C13H9N5O5Zn", "space_group": "C2/c", "property": "spin–orbit splittings at the band edges", "method": {"name": "r²SCAN with spin–orbit coupling", "program": "dft", "known_error": "In our tests on 11 semiconductors with no atom heavier than tellurium, r²SCAN's split-off energies were typically 5% under the measured ones (in Carrier and Wei, arXiv:cond-mat/0403409), while its gaps are usually too narrow, and its spin splittings have had only one test against measurement (Sakano et al., arXiv:1205.3005)."}, "notes": ["The bands, and so the gap, were made self-consistent with spin–orbit coupling, with no atom moved.", "The crystal has an inversion, which with time reversal keeps every level twofold, so no band's spins are split.", "Coordinates of k are in the reciprocal axes of the conventional cell.", "The remaining notes are on the crystal's structure and ground state.", "The gap in r²SCAN+rVV10 is typically 20 to 30% too narrow, by our tests."], "values": {"r²SCAN_gap_without_the_coupling_eV": 3.36, "r²SCAN_gap_with_the_coupling_eV": 3.36, "valence_top_at": "near k = (0.25, 0, −0.37)", "conduction_bottom_at": "Γ", "valence_spin_splitting_meV": 0, "valence_spin_splitting_coefficient_α_eV_Å": 0, "conduction_spin_splitting_meV": 0, "conduction_spin_splitting_coefficient_α_eV_Å": 0}, "structure": {"cell": {"a": 12.258, "b": 13.671, "c": 7.482, "beta": 94.46}, "sites": [["Zn", "4a", 0, 0, 0], ["C", "4e", 0, 0.1753, 0.25], ["C", "4e", 0, 0.2854, 0.25], ["C", "4e", 0, 0.4886, 0.25], ["C", "8f", 0.0812, 0.3355, 0.1676], ["C", "8f", 0.0838, 0.4372, 0.1765], ["C", "8f", 0.178, 0.4104, 0.5867], ["C", "8f", 0.2204, 0.1079, 0.466], ["C", "8f", 0.2289, 0.0483, 0.9234], ["O", "4e", 0, 0.9113, 0.25], ["O", "8f", 0.0398, 0.134, 0.1199], ["O", "8f", 0.0881, 0.227, 0.7497], ["N", "4e", 0, 0.817, 0.25], ["N", "8f", 0.1632, 0.0215, 0.4715], ["N", "8f", 0.1726, 0.4896, 0.113], ["H", "4e", 0, 0.5677, 0.25], ["H", "8f", 0.1109, 0.3618, 0.6058], ["H", "8f", 0.1416, 0.2941, 0.1015], ["H", "8f", 0.1849, 0.1761, 0.5038], ["H", "8f", 0.2059, 0.1239, 0.9042]], "relaxed_in": "r²SCAN+rVV10", "starting_structure": "a measured one from the Crystallography Open Database"}, "ground_state": {"method": "r²SCAN+rVV10", "program": "dft", "energy_above_hull_meV_per_atom": 321, "magnetic_order": "none"}, "notes_on_the_results": {"notes": ["Without the coupling, neither edge is a threefold level that lies clear of the other bands, so no split-off energy is given."]}, "run_times": {"this_property": ["r²SCAN single point, 2 runs (66 atoms): 9 s (16 k-points) and 23 s (64 k-points) on 16 vCPUs (AMD EPYC).", "r²SCAN single point with band energies, 3 runs (66 atoms, 16 k-points): from 13 s (bands at 11 k-points) to 26 s (bands at 61 k-points) on 16 vCPUs (AMD EPYC), summing to 54 s.", "r²SCAN+SOC single point with band energies (66 atoms, 16 k-points, with a search for the band edges over many further k-points): 33 s on 16 vCPUs (AMD EPYC).", "Together these used 32 vCPU-minutes."]}}